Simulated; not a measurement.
{"formula": "Ni4Rh4Pt", "space_group": "I4/mmm", "property": "electric field gradients and quadrupole couplings", "method": {"name": "r²SCAN", "program": "our DFT code", "known_error": "These runs use our DFT code's usual PAW data, as the ground state did."}, "notes": ["The gradients are for atoms at rest. Vzz is the tensor's principal value of largest size. A coupling is the size of eQVzz/h, for the isotope's tabulated quadrupole moment Q (Stone, IAEA, INDC(NDS)-0833, 2021).", "Spin–orbit coupling is left out, which can move the gradients at and beside Pt. In our tests it moved some heavy elements' by next to nothing, and Bi's in Bi₂Se₃ by over half.", "We haven't compared a gradient at Pt with measurement, so the known error doesn't cover it.", "The gradients are those of the magnetic state, whose order, uneven filling of the orbitals or slight distortion can give a site a gradient or an asymmetry that the structure's symmetry forbids. Where it makes a site's atoms differ, the largest is given. An NQR line leaves out the hyperfine field of that order, which would split it.", "The remaining notes are on the crystal's structure and ground state.", "The magnetic orders were compared without spin–orbit coupling, which is strong on Rh, and can change which is lowest.", "r²SCAN can give a metal moments that are too large, or that the real one lacks, and can choose the wrong order."], "caution": "Some of these results are doubtful; see the notes after them.", "values": {"sites": {"Ni": {"Vzz_1e21_V_per_m2": 1.76, "asymmetry": 0.76, "isotope": "61Ni", "quadrupole_coupling_size_MHz": 6.88, "highest_NQR_line_MHz": 3.75}, "Rh": {"Vzz_1e21_V_per_m2": -0.92, "asymmetry": 0.41}, "Pt": {"Vzz_1e21_V_per_m2": 6.94, "asymmetry": 0.0, "Vzz_axis": "along c"}}}, "structure": {"cell": {"a": 7.916, "c": 3.677}, "sites": [["Ni", "8h", 0.3306, 0.3306, 0], ["Rh", "8i", 0.3319, 0, 0], ["Pt", "2a", 0, 0, 0]], "relaxed_in": "r²SCAN", "starting_structure": "a calculated one from the Alexandria database"}, "ground_state": {"method": "r²SCAN", "program": "our DFT code", "energy_above_hull_meV_per_atom": 37, "magnetic_order": "ferromagnetic"}, "notes_on_the_results": {"notes": ["By Löwdin's projections in our DFT code, Pt's d orbitals hold 8.96 electrons, and dxy + dx²−y² − (dxz + dyz)/2 − dz² is −0.08, with z along the axis of Vzz. These counts move charge from anions to cations, so they compare only between sites with like neighbours, and to about 0.03 electron. A positive imbalance makes Vzz more positive, but uneven p orbitals, which aren't counted, often outweigh it.", "The gradient at Pt is what is left of large parts that cancel.", "The gradient at Ni is less sure than the known error says. In our repeats of gradients over 0.3 × 10²¹ V/m² that passed our other checks, our DFT code's and VASP's sizes differed by over a quarter at 17 of 48 sites of Ni, against 4% of the sites of most other elements.", "At Ni and Rh, a coarser mesh of k-points may change the gradient by up to a quarter, or by 0.04 × 10²¹ V/m² where it is small."]}, "run_times": {"this_property": ["Our DFT code, r²SCAN single point with electric field gradients (9 atoms, 3,993 k-points, spin-polarised): 2.7 min on 16 vCPUs (Intel Xeon).", "Our DFT code, r²SCAN single point with electric field gradients on a coarser k-mesh as a check (9 atoms, 1,536 k-points, spin-polarised): 3.8 min on 4 vCPUs (Intel Xeon).", "Our DFT code, r²SCAN single point (9 atoms, 1,029 k-points, spin-polarised): 55 s on 16 vCPUs (Intel Xeon).", "Together these used 73 vCPU-minutes."]}}